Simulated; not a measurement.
{"formula": "CoMn3O8", "space_group": "P6_3mc", "property": "magnetic ground state among collinear orders", "method": {"name": "r²SCAN+U (U = 2.3 eV on Co and 1.7 eV on Mn)", "program": "dft", "known_error": "On oxides and halides with a U in our tests, it told rightly whether a magnet has a net moment or is an antiferromagnet in 158 of 184, missed measured ordered moments by 0.3 μB on average, and gave an order to 10 of 11 that really have none. Its competing phases and elements may have used any of our builds. Put on one zero, their energies agreed within 0.13 meV per atom in nine of ten, but about one magnetic run in fifty ended in another state."}, "notes": ["The moments are spins alone, and a site's is that within a sphere whose radius is about 0.4 of its atom's shortest bond.", "In our tests on oxides, the gap in r²SCAN with a U missed measured ones by 0.5 eV on average, and was about as often too wide as too narrow."], "caution": "Some of these results are doubtful; see the notes after them.", "values": {"magnetic_order": "ferrimagnetic", "kind_of_order_is_decided_in_this_method": true, "net_moment_μB_per_formula_unit": 8.0, "magnetisation_T": 0.79, "site_moments_μB": {"Co": -0.89, "Mn": 2.61}, "list_of_orders": [{"order": "the ground state's order (spins opposed in none of the Mn–Mn pairs at 2.82 Å, none at 2.85 Å, all of the Co–Mn pairs at 2.87 Å and all at 3.42 Å)", "energy_meV_per_magnetic_atom": -13.0}, {"order": "spins opposed in none of the Mn–Mn pairs at 2.82 Å, none at 2.85 Å, none of the Co–Mn pairs at 2.87 Å and all at 3.42 Å (1.1 μB on Co)", "energy_meV_per_magnetic_atom": -12.3}, {"order": "spins opposed in none of the Mn–Mn pairs at 2.82 Å, 2/3 at 2.85 Å, none of the Co–Mn pairs at 2.87 Å and 2/3 at 3.42 Å (1.1 μB on Co)", "energy_meV_per_magnetic_atom": -9.4}, {"order": "parallel spins (1.2 μB on Co)", "energy_meV_per_magnetic_atom": 0}]}, "structure": {"cell": {"a": 5.66, "c": 8.519}, "sites": [["Co", "2b", "1/3", "2/3", 0], ["Mn", "6c", 0.1676, 0.8324, 0.2766], ["O", "2a", 0, 0, 0.1683], ["O", "2b", "1/3", "2/3", 0.3886], ["O", "6c", 0.169, 0.831, 0.8862], ["O", "6c", 0.4781, 0.5219, 0.1435]], "relaxed_in": "r²SCAN+U (U = 2.3 eV on Co and 1.7 eV on Mn)", "starting_structure": "a calculated one from the Materials Project"}, "ground_state": {"method": "r²SCAN+U", "program": "dft", "energy_above_hull_meV_per_atom": 92}, "notes_on_the_results": {"notes": ["By their coarse meshes of k-points, the list's energies can be several meV off.", "Spins are parallel out to 2.85 Å, and opposed in all of the Co–Mn pairs at 2.86 Å and in all at 3.41 Å.", "This is the lowest state found from 35 collinear starts. The list's distances and energies, per Co or Mn atom, are from rougher runs with fewer k-points, on the structure relaxed from parallel spins. With the two compared states relaxed and with the full k-points, the best other state whose large spins aren't parallel (spins opposed in none of the Mn–Mn pairs at 2.82 Å, none at 2.85 Å, none of Co–Mn at 2.87 Å and all at 3.42 Å) lies 2.1 meV per Co or Mn atom higher. The gap depends on the magnetic order: on the k-points of the final runs in r²SCAN+U, an order with opposed spins at +2.1 meV per Co or Mn atom has a gap about 0.4 eV wider than the given order's. The list leaves out further states, from −5.7 up.", "The electrons with a U may settle in several states, and this is the lowest that a search found in this cell."]}}